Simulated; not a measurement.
{"formula": "LiB3O5", "space_group": "Pna2_1", "property": "relaxed structure and ground state", "method": {"name": "optB86b-vdW", "program": "VASP 6.6.1", "in_general": "The crystal is relaxed with density functional theory in VASP, a plane-wave PAW code, using optB86b-vdW, a nonlocal van der Waals functional, with spin. DFT starts from a learned potential's guess (PET-MAD or PET-OMat) where that lies near the starting structure, and from the starting structure too where the guess goes far. A few collinear magnetic orders are tried wherever a moment survives, and the relaxation keeps the starting symmetry unless such an order lowers it. All this is at 0 K, for perfectly ordered crystals, without zero-point energy, spin–orbit coupling or a Hubbard U. VASP gives the energies, forces and stresses, and our own optimiser moves the atoms and the cell, with the stress corrected for the finite cutoff."}, "structure": {"cell": {"a": 8.389, "b": 7.376, "c": 5.21}, "sites": [["Li", "4a", 0.0837, 0.0679, 0], ["B", "4a", 0.009, 0.6645, 0.1403], ["B", "4a", 0.1569, 0.749, 0.7618], ["B", "4a", 0.196, 0.4428, 0.9436], ["O", "4a", 0.0583, 0.799, 0.9665], ["O", "4a", 0.0858, 0.5029, 0.1455], ["O", "4a", 0.1178, 0.2939, 0.7961], ["O", "4a", 0.158, 0.8748, 0.5667], ["O", "4a", 0.2411, 0.5907, 0.7611]], "relaxed_in": "optB86b-vdW", "starting_structure": "a measured one from the Crystallography Open Database", "before_relaxation": {"space_group": "Pna2_1", "cell": {"a": 8.444, "b": 7.378, "c": 5.142}, "sites": [["Li", "4a", 0.0872, 0.0667, 0], ["B", "4a", 0.0097, 0.6643, 0.1448], ["B", "4a", 0.1571, 0.7485, 0.7651], ["B", "4a", 0.1943, 0.4432, 0.9481], ["O", "4a", 0.0581, 0.7978, 0.9694], ["O", "4a", 0.0865, 0.5044, 0.152], ["O", "4a", 0.1161, 0.2954, 0.8008], ["O", "4a", 0.1613, 0.8748, 0.5707], ["O", "4a", 0.2388, 0.5903, 0.7646]]}}, "values": {"volume_Å3_per_atom": 8.96, "density_g_per_cm3": 2.46, "formation_energy_eV_per_atom": -2.537, "band_gap_eV": 6.46, "least_direct_gap_eV": 6.46, "magnetic_order": "none"}, "measured": ["Measured at 293 K: a = 8.444 Å, b = 7.378 Å and c = 5.142 Å (Acta Crystallographica B, 1997; COD 2101954). The relaxed volume is 0.6% larger. In the measured cell, the relaxed fractional coordinates put every atom within 0.04 Å of its measured place."], "notes_on_the_results": {"notes": ["Relaxed LiB₃O₅: space group Pna2_1, 36 atoms in the primitive cell, 8.96 Å³ per atom, 2.46 g/cm³", "Neighbours: Li has 5 O (4 at 2.00 to 2.10 and 1 at 2.74 Å) [1 more O at 2.88 Å]. B1 and B2 have 3 O at 1.36 to 1.41 Å. B3 has 4 O (2 at 1.47, 1 at 1.49 and 1 at 1.50 Å). O1, O3 and O5 have 2 B at 1.36 to 1.50 Å (119° apart) and 1 Li at 2.00 to 2.01 Å. O2 has 2 B at 1.36 and 1.47 Å (123° apart). O4 has 2 B at 1.38 and 1.47 Å (124° apart) and 2 Li at 2.10 and 2.74 Å. The shortest Li–B distance is 2.73 Å and Li–Li 3.12 Å.", "Formation energy: −2.537 eV per atom, from bcc Li (space group Im-3m), α-rhombohedral B (space group R-3m) and O₂ molecules.", "Magnetism: no moments survive from a start with parallel spins.", "Band gap (optB86b-vdW): 6.46 eV, direct, at Γ."]}, "run_times": {"this_calculation": ["The learned potential PET-MAD, first guess at the structure, which DFT may not use (36 atoms): 16 s on 4 vCPUs (Intel Xeon).", "VASP, optB86b-vdW single point, 2 runs (36 atoms): 63 s (16 k-points, spin-polarised, light settings) and 79 s (60 k-points) on 32 vCPUs (AMD EPYC).", "The learned potential PET-OMat, finite-difference Hessian to precondition DFT's relaxation (36 atoms): 12 s on 4 vCPUs (Intel Xeon).", "VASP, optB86b-vdW relaxation (36 atoms, 16 k-points, 3 steps): 2.2 min on 32 vCPUs (AMD EPYC).", "VASP, optB86b-vdW single point with band energies (36 atoms, 45 k-points, bands at 94 k-points): 3.1 min on 32 vCPUs (AMD EPYC).", "Together these used 4.1 vCPU-hours."]}}